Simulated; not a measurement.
{"formula": "YMg4Ru", "space_group": "Cmmm", "property": "relaxed structure and formation energy", "method": {"name": "r²SCAN", "program": "dft", "known_error": "On alloys and other crystals with few anions or none in our tests, it missed measured formation enthalpies by 0.05 eV per atom and volumes by 1.5% on average. Its competing phases and elements may have used any of our builds. Put on one zero, their energies agreed within 0.13 meV per atom in nine of ten, but about one magnetic run in fifty ended in another state."}, "notes": ["A learned potential took the relaxation's first steps, and DFT finished it. No distortion of lower symmetry was looked for, except any that an order of spins or orbitals brings, so the crystal may be unstable against one.", "The hull is built from a list of measured and predicted phases of these elements, in the same method. Most of those were relaxed by a learned potential and then loosely by DFT, which in a few left the potential's cell as it was.", "In our tests the cohesive energies of 22 transition metals missed by 0.4 eV per atom on average, and a compound carries its elements' errors in proportion.", "The states at the Fermi level are averaged over about 0.1 eV.", "A label such as Y1 counts that element's sites, in the structure's order.", "The formation energy is relative to hcp Y (ferromagnetic in r²SCAN, unlike the real metal; the moments lower that metal by about 40 meV per Y atom), hcp Mg and hcp Ru.", "Our list of phases has no other structure of this formula, so none was compared."], "structure": {"cell": {"a": 12.897, "b": 19.284, "c": 4.156}, "sites": [["Y", "4g", 0.2956, 0, 0], ["Y", "4i", 0, 0.3621, 0], ["Mg", "2a", 0, 0, 0], ["Mg", "2c", 0.5, 0, 0.5], ["Mg", "4i", 0, 0.1675, 0], ["Mg", "8p", 0.2506, 0.1655, 0], ["Mg", "8q", 0.1251, 0.255, 0.5], ["Mg", "8q", 0.1328, 0.0833, 0.5], ["Ru", "8q", 0.1482, 0.4004, 0.5]], "relaxed_in": "r²SCAN", "before_relaxation": {"source": "a guess, made by putting other elements into another crystal's structure, and relaxing or resizing it with learned potentials", "space_group": "Cmmm", "cell": {"a": 13.072, "b": 19.629, "c": 4.03}, "sites": [["Y", "4g", 0.2965, 0, 0], ["Y", "4i", 0, 0.3647, 0], ["Mg", "2a", 0, 0, 0], ["Mg", "2c", 0.5, 0, 0.5], ["Mg", "4i", 0, 0.169, 0], ["Mg", "8p", 0.2494, 0.166, 0], ["Mg", "8q", 0.1251, 0.2563, 0.5], ["Mg", "8q", 0.1317, 0.0839, 0.5], ["Ru", "8q", 0.1485, 0.401, 0.5]]}}, "values": {"formation_energy_eV_per_atom": -0.127, "energy_above_hull_meV_per_atom": 20, "cohesive_energy_eV_per_atom": 3.0, "band_gap_eV": 0.0, "states_at_fermi_level_per_eV_per_atom": 0.45, "unenhanced_sommerfeld_coefficient_mJ_per_K2_per_mol_of_atoms": 1.06, "density_g_per_cm3": 3.69, "volume_Å3_per_atom": 21.53, "magnetic_order": "none", "dimensions_of_bonding": 3, "is_polar": false, "nearest_neighbours_Å": {"Mg–Ru": 2.71, "Y–Ru": 2.92, "Mg–Mg": 3.02}, "neighbours": {"Y1": "4 Ru at 2.92 Å, 9 Mg (2 at 3.24, 6 at 3.36 and 1 at 3.81 Å) and 2 Y at 3.74 Å", "Y2": "4 Ru at 2.92 Å, 9 Mg at 3.26 to 3.75 Å and 2 Y at 3.74 Å", "Mg1": "10 Mg (8 at 3.14 and 2 at 3.23 Å) and 2 Y at 3.81 Å", "Mg2": "4 Ru at 2.71 Å and 8 Y (4 at 3.36 and 4 at 3.37 Å) [distorted cuboctahedron]", "Mg3": "11 Mg (4 at 3.13, 4 at 3.14 and 3 at 3.23 Å) and 1 Y at 3.75 Å", "Mg4": "2 Ru at 2.76 Å, 8 Mg at 3.02 to 3.26 Å and 2 Y at 3.24 and 3.26 Å [cuboctahedron]", "Mg5 and Mg6": "1 Ru at 2.82 to 2.84 Å, 9 Mg at 3.02 to 3.42 Å and 2 Y at 3.34 to 3.36 Å [cuboctahedron]", "Ru": "5 Mg at 2.71 to 2.84 Å and 4 Y at 2.92 Å"}, "shortest_distances_of_other_pairs_Å": {"Ru–Ru": 3.82}, "lowest_mixture_of_other_formulas": [{"formula": "YMg20Ru2", "space_group": "Fd-3m", "share_of_atoms": 0.515, "formation_energy_eV_per_atom": -0.081, "structure_is_by_analogy": true}, {"formula": "Y2Mg2Ru", "space_group": "I4/mmm", "share_of_atoms": 0.361, "formation_energy_eV_per_atom": -0.246, "structure_is_by_analogy": true}, {"formula": "Mg3Ru2", "space_group": "P4_132", "share_of_atoms": 0.124, "formation_energy_eV_per_atom": -0.138, "structure_is_from": "the Materials Project"}], "energy_above_that_mixture_meV_per_atom": 20}, "notes_on_the_results": {"notes": ["The relaxed crystal is itself among the listed phases, one built by analogy with a form of YMg₄Cu.", "No lower state came from starting with parallel or opposed spins."]}, "run_times": {"relaxation_and_ground_state": ["The learned potential PET-MAD, first guess at the structure, which DFT may not use (24 atoms): 15 s on 4 vCPUs (AMD EPYC).", "r²SCAN single point (24 atoms, 24 k-points, spin-polarised): 27 s on 4 vCPUs (AMD EPYC).", "r²SCAN single point, 11 runs: from 6 s (24 atoms, 81 k-points, light settings) to 49 s (48 atoms, 45 k-points, spin-polarised, light settings) on 16 vCPUs, summing to 5.4 min.", "r²SCAN relaxation, 2 runs (24 atoms): 21 s (90 k-points, 4 steps) and 38 s (168 k-points, 5 steps) on 16 vCPUs (Intel Xeon).", "r²SCAN single point with band energies (24 atoms, 90 k-points, bands at 103 k-points): 18 s on 16 vCPUs (AMD EPYC).", "Together these used 1.8 vCPU-hours."]}}